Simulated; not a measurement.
{"formula": "YMgRhPd", "space_group": "F-43m", "property": "plasma frequency and Fermi velocity", "method": {"name": "r²SCAN", "program": "The DFT code and BoltzTraP2 26.3.1", "known_error": "In our tests on 28 metals, its plasma frequencies missed the measured ones by 13% in the median and were mostly too high, most of all in the magnets Fe and FeSn, at 1.7 and 2.6 times the measured."}, "notes": ["BoltzTraP2 interpolated the bands from 624 irreducible k-points. The sums over the Fermi surface are at 300 K, without spin–orbit coupling. The plasma frequency is Drude's, unscreened. All electrons are taken to have one mean free path λ, which isn't calculated. Correlations that make electrons heavier are left out."], "values": {"plasma_frequency_eV": 4.54, "rms_fermi_velocity_1e5_m_per_s": 5.1, "resistivity_times_mean_free_path_1e-16_ohm_m2": 13.4}, "structure": {"cell": {"a": 6.618}, "sites": [["Y", "4a", 0, 0, 0], ["Mg", "4b", 0.5, 0.5, 0.5], ["Rh", "4c", 0.25, 0.25, 0.25], ["Pd", "4d", 0.75, 0.75, 0.75]], "relaxed_in": "r²SCAN", "starting_structure": "a calculated one from the Alexandria database"}, "ground_state": {"method": "r²SCAN", "program": "dft", "energy_above_hull_meV_per_atom": 51, "magnetic_order": "none"}, "notes_on_the_results": {"notes": ["On their own k-mesh, these sums have 0.55 states per eV and atom at the Fermi level."]}, "run_times": {"this_property": ["r²SCAN single point with band energies, 7 runs (4 atoms, 9×9×9 k-mesh): from 10 s (bands at 45 k-points) to 22 s (bands at 320 k-points) on 4 vCPUs (Intel Xeon), summing to 1.8 min.", "BoltzTraP2, band interpolation and Boltzmann transport, 4 runs (4 atoms, 3 bands): from 7 s (45 irreducible k-points) to 11 s (624 irreducible k-points) on 4 vCPUs (AMD EPYC), summing to 34 s.", "Together these used 9.5 vCPU-minutes."]}}